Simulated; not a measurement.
{"formula": "Ti9C2O4", "space_group": "P-3c1", "property": "orbital make-up of the electronic states", "method": {"name": "r²SCAN, with Löwdin's projections of the states", "program": "our DFT code", "known_error": "In our tests on 61 crystals, our DFT code and VASP agreed within 0.05 eV on a centre and 1 point on a share nine times in ten, but another choice of orbitals often changes a share by 10 to 60% of itself, and typically moves a centre by 0.1 eV, or by 0.3 for an early metal's d and 0.7 for a metal's p."}, "notes": ["Our DFT code projects the states on free atoms' orbitals, made orthogonal by Löwdin's method, and our own script averages over energy, so counts and shares are approximate.", "A shell's centre is the mean energy of the middle 80% of its filled states, over all its element's atoms, and its marks are the means around their 10% and 90% points. Its count includes its share of the bonds, so a formally empty shell has one too.", "What a shell has below the lowest energy that is counted, as in the 2s bands of N, O and F, is left out, so its count can be short.", "Energies are from the Fermi level, and states are counted down to −12 eV. A shell may have gaps between its marks, so its centre is a mean and needn't be a level. Weight in a distant band can pull a mark far out, and the centre too.", "Densities of states are of both spins, and are converged to about 5%, except beside narrow peaks and in dips. Those at the Fermi level are averaged over about 0.1 eV, so beside a steep edge they take in its tail.", "The rest of the states lies in shells that aren't named, such as most elements' outer s, or in no orbital, as between the atoms. Most metals' empty p shells aren't projected on, so their neighbours' counts and shares take in part of that weight."], "values": {"filled_shells": {"Ti 3d": {"electrons_per_atom": 2.8, "centre_eV": -2.35, "lower_mark_eV": -7.5, "upper_mark_eV": -0.4}, "C 2p": {"electrons_per_atom": 3.3, "centre_eV": -3.94, "lower_mark_eV": -5.0, "upper_mark_eV": -2.5}, "O 2p": {"electrons_per_atom": 4.9, "centre_eV": -7.41, "lower_mark_eV": -8.3, "upper_mark_eV": -6.0}}, "states_at_the_fermi_level_per_eV_per_atom": 0.45, "mean_states_per_eV_per_atom_in_ranges_from_the_fermi_level": {"−1.5 to 0 eV": 0.58, "−0.3 to 0 eV": 0.39, "0 to 0.3 eV": 0.53, "0 to 1.5 eV": 0.62}, "shares_at_the_fermi_level_percent": {"Ti 3d": 86, "O 2p": 5, "C 2p": 2, "the rest": 7}, "states_at_the_fermi_level_per_eV_per_atom_of_its_element": {"Ti 3d": 0.64, "C 2p": 0.083, "O 2p": 0.076}}, "structure": {"cell": {"a": 5.211, "c": 14.481}, "sites": [["Ti", "6f", 0.3242, 0, 0.25], ["Ti", "12g", 0.0047, 0.338, 0.5841], ["C", "4c", 0, 0, 0.1601], ["O", "4d", "1/3", "2/3", 0.1708], ["O", "4d", "1/3", "2/3", 0.4944]], "relaxed_in": "r²SCAN", "starting_structure": "a calculated one from the Alexandria database"}, "ground_state": {"method": "r²SCAN", "program": "our DFT code", "energy_above_hull_meV_per_atom": 66, "magnetic_order": "none"}, "notes_on_the_results": {"notes": ["Within 1.5 eV of the Fermi level the density of states, per eV and atom and averaged over about 0.1 eV, is highest (1.03) at +1.30 eV. Within 1.5 eV of the Fermi level it is lowest (0.27) at +0.65 eV."]}, "run_times": {"this_property": ["Our DFT code, r²SCAN single point with density of states (30 atoms, 192 k-points, 1,125-point k-mesh for the density of states): 46 s on 16 vCPUs (AMD EPYC)."]}}